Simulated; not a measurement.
{"formula": "GaSb", "space_group": "F-43m", "property": "the elastic constants, and the bulk, shear and Young's moduli", "method": {"name": "small strains, starting from the crystal as relaxed in OFR2", "program": "VASP 6.6.1", "run_in": "OFR2", "as_run": ["VASP strained the relaxed crystal, in OFR2."], "in_general": "The cell is strained slightly along each independent direction, its atoms are relaxed, and the elastic constants are read from the stresses, in the ground state's own method and magnetic order. The moduli are Hill's means for a dense polycrystal at 0 K. They say how a perfect crystal gives at first, and nothing of when it yields or breaks. Our DFT code, VASP or ABINIT gives the forces and stresses, and our own scripts fit the constants to them. Outside our DFT code they also relax the atoms, and they correct VASP's stress for its cutoff."}, "notes": ["VASP strained the relaxed crystal, in OFR2."], "values": {"bulk_modulus_in_GPa": 63, "shear_modulus_in_GPa": 33, "Young's_modulus_in_GPa": 85}, "structure": {"cell": {"a": 6.087}, "sites": [["Ga", "4a", 0, 0, 0], ["Sb", "4c", 0.25, 0.25, 0.25]], "relaxed_in": "OFR2", "starting_structure": "a calculated one from the Materials Project"}, "notes_on_the_results": {"notes": ["Elastic constants in GPa (atoms relaxed under strains of about 1%): C₁₁ = 94.1, C₁₂ = 47.1, C₄₄ = 42.4.", "A polycrystal, by Hill's mean: bulk modulus 62.7 GPa, shear modulus 33.4 GPa, Young's modulus 85.2 GPa, Poisson's ratio 0.27."]}, "run_times": {"this_calculation": ["The learned potential PET-OMat, finite-difference Hessian to precondition DFT's relaxation, 2 runs (2 atoms): 9 s each on 4 vCPUs (AMD EPYC).", "VASP, OFR2 relaxation in a fixed cell for the elastic constants, 2 runs (2 atoms, 19×19×19 k-mesh): 3.2 min (3 steps) and 4.8 min (2 steps) on 32 vCPUs (AMD EPYC).", "Together these used 4.3 vCPU-hours."]}}